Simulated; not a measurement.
{"material": "amorphous SiO₂/largely crystalline HfO₂ with an oxide layer of 50% Dy and 50% La, at 3.6×10¹⁴ cations/cm²", "family": "thinner and thicker dipole layers between amorphous silica and largely crystalline hafnia", "design": {"dopant": "La", "codopant": "Dy", "share": 50, "cations": 4}, "added_cations_1e14_per_cm2": {"Dy": 1.81, "La": 1.81}, "method": "Learned potentials made this structure. NEP89 quenched the two films, and PET-MAD relaxed them, and then, with every mass set to 25 u, melted the middle of the stack at 5000 K, held it at 3200 K for 4.5 ps, cooled it to 1400 K in 9 ps and then to 100 K, and relaxed it. r²SCAN in our DFT code at 500 eV (PAW, Γ point, dipole correction) then relaxed it for up to 12 steps, towards 0.12 eV/Å. Atoms tagged 0 stayed where the potentials put them, and those tagged 2 moved as one body. The undoped stacks' and crystalline oxides' values were calculated beforehand in our DFT code, with the same PAW files. A threshold shift is the vacuum step of a blank, which is the same stack with a layer of HfO₂, less this stack's. The learned potential is poor for open 4f shells, so it melted Y in place of Dy, and only the DFT relaxation tells the two apart. There Dy is trivalent, with its 4f electrons held in the core, so their levels are left out of the gap. The blank's layer has as many cations as this one. What HSE06 adds to the blank is taken from a blank with eight. No cell was tested for whether bonds still join the silica to the hafnia.", "check_against_measurements": "At this dose the method failed its check. With La, Al and Y, mean shifts from the blank were 0.165 V off, where predicting no shift gives 0.166, though the three came out in the measured order. From the stack with no layer, which wasn't the check's zero, they were 0.05 V off. The measured values were interpolated or scaled from other doses, and the other elements and quantities are unchecked at this one. Measured with Dy alone, in other stacks: about −0.25 V from a 1 nm cap, of which an unknown share reached the interface (Van Elshocht et al., Journal of Vacuum Science and Technology B 27, 209, 2009). Measured with La alone, in other stacks: −55 mV for each 10¹⁴/cm² (Suarez-Segovia et al., IEEE Electron Device Letters), and −0.35 V from a cap of unknown dose (Sato et al., VLSI Symposium 2008).", "limits": "There is no silicon channel, gate metal or fixed charge, and the layer was put at the interface by hand. The potentials have no explicit long-range electrostatics. PET-MAD's energies favour large dipoles more than r²SCAN's do, so it probably exaggerates differences between layers. The slab's free faces can set its gap. The melt's height is fixed by an assumed volume for each oxide, which the added thickness mostly repeats.", "note": "This is one small glass. Its step scatters from glass to glass by 0.6 to 1.2 V, depending on the layer, so only the mean of many is a prediction. A state's shares are as our DFT code divides it among the atoms, and another division would give other shares.", "caution": "Some of these results are doubtful; see the notes after them.", "zero_of_the_shifts": "The blank only adds HfO₂ to HfO₂, which should shift nothing, yet its vacuum step lies 0.21 ± 0.05 V from that of the stack with no layer, for an unknown cause. So the zero of these shifts is unsure by about that much, and those from the blank were mostly more negative than the measured ones.", "threshold_shift_of_all_cells_V": {"mean": -0.312, "standard_error": 0.072, "cells": 128, "mean_from_the_stack_with_no_layer": -0.099}, "r2SCAN": {"vacuum_step_hafnia_less_silica_eV": -2.578, "slab_gap_eV": 0.752, "highest_filled_state_shares": {"Si": 0.06, "O": 0.94, "Hf": 0.0, "Dy": 0.0, "La": 0.0}, "lowest_empty_state_shares": {"Si": 0.0, "O": 0.38, "Hf": 0.58, "Dy": 0.02, "La": 0.02}, "threshold_shift_V": 0.62, "largest_force_left_eV_per_angstrom": 0.075, "dopants": {"Dy": {"effective_coordination_number": 5.78, "oxygen_bond_angstrom": 2.274, "share_of_its_oxygens_on_Si": 0.23, "share_of_its_oxygens_on_Hf": 0.85}, "La": {"effective_coordination_number": 3.89, "oxygen_bond_angstrom": 2.358, "share_of_its_oxygens_on_Si": 0.8, "share_of_its_oxygens_on_Hf": 0.4}}, "Si_O_Si_bridges": 43, "oxygens_on_one_Si": 10, "O_O_bonds": 0}, "structure_from_the_learned_potentials": {"cell_angstrom": [10.5, 10.5, 28.0], "elements": "Si Si Si O Si O Si O O O O Si Si Si Si O O Si O Si Si O O Si O Si O O Si O O Si O Si O Si Si O Si Si Si O O O O O O O O Si O O O O Si O O O O O O O O O O O O O O O O O O Hf Hf O O O O O O O O O Hf O O O O O O O O Hf O O O Hf O Hf O O Hf O Hf Hf Hf O O O Hf O O Hf Hf O O Hf O O Hf Hf O O O Hf Hf O O Hf Hf O Hf O O O O Hf Hf O O Hf O O O Dy Dy O La La O O O O", "tags": "1011110001110111010111011010011010000100011100000101010010010000010101112111121121112221222121112212112211222222221122221121211112112121121212211111111111", "positions_angstrom": [[4.331, 7.273, 10.415], [4.583, 10.281, 6.191], [6.784, 1.997, 14.073], [10.034, 8.691, 10.312], [4.452, 7.355, 13.595], [8.278, 3.939, 10.228], [7.96, 3.932, 8.577], [3.571, 0.845, 5.433], [2.392, 4.998, 7.695], [1.82, 9.186, 11.431], [5.736, 6.827, 9.746], [5.576, 4.791, 13.115], [2.43, 1.911, 5.95], [3.143, 9.943, 10.884], [2.413, 4.378, 13.186], [2.834, 0.655, 9.883], [4.439, 0.126, 7.794], [4.555, 10.18, 13.65], [9.932, 1.533, 7.449], [8.169, 5.258, 11.211], [0.243, 8.992, 11.728], [4.024, 4.332, 12.773], [4.771, 2.489, 8.972], [0.097, 6.058, 12.96], [2.253, 4.523, 14.866], [3.667, 1.329, 8.596], [3.141, 6.41, 9.783], [2.744, 3.464, 5.522], [8.448, 7.494, 6.748], [6.713, 5.178, 11.979], [10.002, 6.518, 16.986], [3.612, 7.319, 6.478], [10.459, 7.61, 12.564], [7.721, 10.218, 6.009], [0.664, 5.128, 5.829], [2.115, 6.365, 8.527], [6.062, 6.389, 8.217], [3.367, 10.241, 14.784], [2.249, 4.91, 6.07], [8.604, 1.15, 8.303], [9.87, 1.815, 5.846], [3.901, 10.488, 12.215], [8.591, 6.509, 10.265], [9.402, 5.11, 12.292], [9.361, 3.34, 5.508], [0.924, 1.578, 5.381], [7.606, 2.42, 8.118], [9.434, 7.773, 8.026], [8.337, 8.736, 5.707], [9.818, 7.317, 9.491], [4.711, 6.505, 7.356], [1.838, 2.899, 12.885], [7.852, 10.403, 7.622], [10.218, 10.337, 12.466], [9.651, 4.77, 6.252], [9.295, 4.494, 7.824], [0.665, 6.428, 9.303], [6.132, 10.405, 5.664], [3.072, 6.178, 5.422], [8.105, 1.698, 13.188], [4.128, 8.732, 5.892], [7.008, 7.414, 7.442], [8.808, 6.131, 5.917], [6.715, 4.896, 8.206], [2.352, 7.602, 7.488], [10.414, 5.964, 14.569], [8.712, 0.802, 5.266], [2.117, 7.177, 16.926], [2.51, 1.845, 7.577], [9.064, 1.058, 9.851], [0.182, 8.796, 15.152], [4.381, 7.022, 12.011], [8.785, 1.693, 22.661], [3.479, 6.72, 18.401], [8.672, 10.215, 18.614], [1.537, 5.519, 12.459], [5.298, 8.754, 13.774], [8.755, 3.444, 20.706], [10.187, 1.619, 19.034], [7.393, 3.775, 17.52], [1.1, 8.679, 22.734], [4.424, 8.526, 18.91], [4.871, 6.907, 16.922], [2.576, 2.067, 17.493], [4.909, 5.181, 21.19], [8.788, 8.685, 22.67], [8.752, 10.432, 20.714], [3.029, 7.559, 14.291], [6.029, 3.435, 20.894], [3.539, 1.686, 22.672], [8.758, 6.943, 20.705], [9.43, 0.359, 16.845], [0.785, 6.938, 20.905], [3.63, 3.489, 18.505], [1.863, 10.076, 17.225], [9.687, 5.171, 19.122], [3.54, 8.676, 22.661], [7.499, 6.934, 22.287], [8.15, 8.862, 14.291], [10.165, 5.189, 21.192], [4.904, 3.474, 16.842], [5.536, 10.4, 17.206], [7.493, 3.439, 22.287], [3.506, 6.915, 20.712], [8.89, 7.042, 18.6], [0.959, 5.261, 16.432], [10.165, 8.684, 21.203], [3.499, 10.438, 20.716], [3.5, 3.426, 20.707], [3.538, 5.172, 22.667], [10.165, 1.687, 21.199], [1.098, 1.687, 22.729], [1.095, 5.187, 22.724], [7.496, 10.436, 22.295], [6.172, 8.453, 17.608], [7.221, 1.684, 15.595], [0.777, 3.437, 20.908], [2.25, 10.433, 22.304], [6.349, 8.682, 22.718], [0.778, 10.434, 20.921], [6.262, 5.304, 16.743], [8.953, 7.459, 15.323], [6.344, 5.186, 22.716], [0.004, 3.481, 17.051], [8.785, 5.193, 22.657], [9.037, 3.343, 18.567], [6.265, 1.9, 17.364], [5.452, 1.03, 13.88], [4.803, 1.831, 19.009], [2.248, 6.929, 22.297], [2.028, 8.739, 15.636], [2.273, 4.943, 18.025], [4.908, 1.686, 21.196], [9.982, 8.72, 19.1], [6.346, 1.692, 22.72], [7.659, 1.544, 18.679], [7.198, 8.927, 19.185], [4.916, 8.68, 21.194], [0.653, 1.332, 17.139], [6.024, 10.436, 20.91], [7.021, 6.451, 18.185], [2.249, 3.433, 22.295], [6.031, 6.931, 20.896], [4.685, 5.184, 19.01], [8.186, 8.481, 17.001], [9.289, 0.082, 14.601], [3.601, 0.046, 18.443], [4.097, 8.851, 10.174], [2.916, 2.093, 14.848], [9.86, 1.994, 11.583], [0.811, 1.366, 15.17], [6.2, 3.526, 13.941], [7.546, 6.017, 15.512], [5.31, 6.05, 14.142]]}, "structure_after_r2SCAN": {"cell_angstrom": [10.5, 10.5, 28.0], "elements": "Si Si Si O Si O Si O O O O Si Si Si Si O O Si O Si Si O O Si O Si O O Si O O Si O Si O Si Si O Si Si Si O O O O O O O O Si O O O O Si O O O O O O O O O O O O O O O O O O Hf Hf O O O O O O O O O Hf O O O O O O O O Hf O O O Hf O Hf O O Hf O Hf Hf Hf O O O Hf O O Hf Hf O O Hf O O Hf Hf O O O Hf Hf O O Hf Hf O Hf O O O O Hf Hf O O Hf O O O Dy Dy O La La O O O O", "tags": "1011110001110111010111011010011010000100011100000101010010010000010101112111121121112221222121112212112211222222221122221121211112112121121212211111111111", "positions_angstrom": [[4.412, 7.269, 10.414], [4.583, 10.281, 6.191], [7.282, 1.986, 13.816], [10.309, 8.714, 10.248], [4.787, 7.277, 13.506], [8.44, 3.962, 10.182], [7.96, 3.932, 8.577], [3.571, 0.845, 5.433], [2.392, 4.998, 7.695], [2.112, 9.042, 11.504], [5.793, 6.793, 9.747], [5.86, 4.73, 12.981], [2.43, 1.911, 5.95], [3.343, 9.941, 10.933], [2.716, 4.426, 12.902], [2.862, 0.581, 9.92], [4.439, 0.126, 7.794], [5.077, 10.102, 13.525], [9.932, 1.533, 7.449], [8.418, 5.276, 11.158], [0.51, 8.995, 11.672], [4.342, 4.247, 12.558], [4.771, 2.489, 8.972], [0.414, 6.055, 12.788], [2.696, 4.538, 14.576], [3.667, 1.329, 8.596], [3.158, 6.518, 9.766], [2.744, 3.464, 5.522], [8.448, 7.494, 6.748], [6.995, 5.233, 11.938], [10.635, 6.656, 16.707], [3.612, 7.319, 6.478], [10.604, 7.633, 12.541], [7.721, 10.218, 6.009], [0.664, 5.128, 5.829], [2.115, 6.365, 8.527], [6.062, 6.389, 8.217], [4.1, 10.248, 14.843], [2.249, 4.91, 6.07], [8.604, 1.15, 8.303], [9.87, 1.815, 5.846], [4.083, 10.539, 12.297], [8.707, 6.602, 10.296], [9.717, 5.103, 12.158], [9.361, 3.34, 5.508], [0.924, 1.578, 5.381], [7.606, 2.42, 8.118], [9.434, 7.773, 8.026], [8.337, 8.736, 5.707], [9.906, 7.36, 9.468], [4.711, 6.505, 7.356], [2.093, 2.974, 12.576], [7.852, 10.403, 7.622], [10.597, 10.411, 12.319], [9.651, 4.77, 6.252], [9.295, 4.494, 7.824], [0.676, 6.369, 9.291], [6.132, 10.405, 5.664], [3.072, 6.178, 5.422], [8.627, 1.851, 12.953], [4.128, 8.732, 5.892], [7.008, 7.414, 7.442], [8.808, 6.131, 5.917], [6.715, 4.896, 8.206], [2.352, 7.602, 7.488], [10.892, 5.948, 14.393], [8.712, 0.802, 5.266], [2.722, 7.381, 16.869], [2.51, 1.845, 7.577], [9.096, 1.004, 9.824], [0.747, 8.962, 14.954], [4.494, 6.868, 11.98], [9.569, 1.843, 22.41], [4.186, 6.87, 18.182], [9.399, 10.34, 18.375], [1.854, 5.598, 12.209], [5.72, 8.631, 13.48], [9.538, 3.594, 20.456], [10.976, 1.799, 18.808], [8.175, 3.922, 17.22], [1.884, 8.829, 22.483], [5.184, 8.671, 18.688], [5.553, 7.066, 16.701], [3.353, 2.18, 17.195], [5.693, 5.332, 20.94], [9.572, 8.836, 22.419], [9.536, 10.583, 20.464], [3.442, 7.605, 14.288], [6.813, 3.585, 20.643], [4.323, 1.836, 22.422], [9.542, 7.094, 20.454], [10.12, 0.587, 16.642], [1.568, 7.088, 20.654], [4.36, 3.633, 18.222], [2.482, 10.211, 17.178], [10.467, 5.318, 18.87], [4.324, 8.827, 22.41], [8.282, 7.085, 22.036], [8.63, 9.118, 14.23], [10.949, 5.34, 20.941], [5.672, 3.644, 16.645], [6.326, 10.543, 17.03], [8.277, 3.589, 22.036], [4.29, 7.065, 20.462], [9.619, 7.192, 18.352], [1.592, 5.375, 16.185], [10.949, 8.835, 20.953], [4.283, 10.588, 20.465], [4.284, 3.576, 20.456], [4.322, 5.323, 22.416], [10.949, 1.837, 20.948], [1.882, 1.838, 22.478], [1.879, 5.337, 22.474], [8.28, 10.587, 22.044], [6.909, 8.581, 17.378], [7.794, 1.738, 15.332], [1.561, 3.587, 20.657], [3.034, 10.583, 22.053], [7.133, 8.833, 22.468], [1.562, 10.584, 20.67], [6.937, 5.45, 16.53], [9.564, 7.65, 15.049], [7.128, 5.336, 22.465], [0.726, 3.61, 16.803], [9.569, 5.344, 22.407], [9.786, 3.489, 18.316], [7.014, 2.068, 17.161], [6.084, 0.882, 13.568], [5.558, 1.981, 18.771], [3.032, 7.079, 22.047], [2.558, 8.909, 15.572], [3.032, 5.064, 17.699], [5.692, 1.837, 20.946], [10.732, 8.868, 18.857], [7.13, 1.842, 22.469], [8.422, 1.711, 18.468], [7.942, 9.043, 18.974], [5.7, 8.831, 20.943], [1.416, 1.478, 16.922], [6.808, 10.586, 20.659], [7.747, 6.597, 17.944], [3.033, 3.583, 22.045], [6.814, 7.081, 20.645], [5.42, 5.326, 18.772], [8.931, 8.646, 16.812], [9.829, 0.311, 14.439], [4.368, 0.191, 18.176], [4.362, 8.879, 10.285], [3.504, 2.082, 14.281], [10.286, 2.034, 11.242], [1.541, 1.336, 14.945], [6.478, 3.419, 13.738], [8.08, 6.259, 15.228], [5.596, 5.94, 14.068]]}, "notes_on_the_results": {"known_limit": "Where our DFT code holds a lanthanide's 4f shell in the core, it uses pslibrary's PAW files with an added f projector. That projector was set by agreement with VASP, so a repeat in VASP isn't wholly independent. "}, "run_times": ["melt and quench of 2 cells with the learned potential PET-MAD, 64 runs (154 atoms): 1,974 to 5,751 s each on 4 vCPUs (AMD EPYC, Intel Xeon).", "r²SCAN relaxation in our DFT code, 128 runs (154 atoms): 101 to 719 s each on 16 vCPUs (AMD EPYC, Intel Xeon).", "HSE06 single point in our DFT code, 4 runs (154 atoms): 476 to 935 s each on 16 vCPUs (AMD EPYC, Intel Xeon)."]}